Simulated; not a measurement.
{"formula": "Hf2VIr3", "space_group": "R-3m", "property": "Mössbauer parameters", "of": {"nucleus": "193Ir"}, "method": {"name": "r²SCAN", "program": "dft", "known_error": "These runs use's own PAW data, which differ from the ground state's."}, "notes": ["Spin–orbit coupling is left out, which can move the gradients at and beside Hf and Ir. In our tests it moved some heavy elements' by next to nothing, and Bi's in Bi₂Se₃ by over half."], "values": {"sites": {"Ir": {"isomer_shift_mm_per_s": 1.24, "quadrupole_splitting_mm_per_s": -3.14, "Vzz_1e21_V_per_m2": -19.8, "asymmetry": 0.42, "Vzz_axis": "at 58° to its shortest bond (to V)"}}}, "structure": {"cell": {"a": 5.335, "c": 11.905}, "sites": [["Hf", "6c", 0, 0, 0.3715], ["V", "3a", 0, 0, 0], ["Ir", "9d", 0.5, 0, 0.5]], "relaxed_in": "r²SCAN", "starting_structure": "a calculated one, made by putting other elements into a structure from the Materials Project or the Crystallography Open Database and relaxing it with the learned potential PET-OMat"}, "ground_state": {"method": "r²SCAN", "program": "dft", "energy_above_hull_meV_per_atom": 37, "magnetic_order": "none"}, "notes_on_the_results": {"notes": ["The parameters are for atoms at rest. Velocities are for the γ ray of 73 keV. The splitting has the sign of eQVzz, for the ground level's tabulated quadrupole moment Q of +751 mb (Stone, IAEA, INDC(NDS)-0833, 2021).", "By Löwdin's projections in the DFT code, Ir's d orbitals hold 7.92 electrons, and dxy + dx²−y² − (dxz + dyz)/2 − dz² is +0.08, with z along the axis of Vzz. These counts move charge from anions to cations, so they compare only between sites with like neighbours, and to about 0.03 electron. A positive imbalance makes Vzz more positive, but uneven p orbitals, which aren't counted, often outweigh it.", "The isomer shift is against Ir metal, from the density at the nucleus by a straight line that is fitted to the measured shifts of 7 sites. So few sites make the known error itself unsure, and five of them are complex ions, which we calculated in salts of our own choice."]}, "run_times": {"this_property": ["r²SCAN single point with electric field gradients (6 atoms, 16×16×16 k-mesh): 2.8 min on 4 vCPUs (Intel Xeon).", "r²SCAN single point with electric field gradients on a coarser k-mesh as a check (6 atoms, 13×13×13 k-mesh): 51 s on 4 vCPUs (Intel Xeon).", "r²SCAN single point (6 atoms, 10×10×10 k-mesh): 23 s on 4 vCPUs (AMD EPYC).", "Together these used 16 vCPU-minutes."]}}